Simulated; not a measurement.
{"fragment": "cyclo[C(CHCH2)CHCHCHCHCH]", "formula": "C8H8", "covered_by": "CN*, 2 in the cell, or 2.0 a nm²", "face": "Ru(0001)", "about": "Part of a network of reactions for the thermal atomic layer deposition of Ru on itself. The slab was cut from the crystal at rev-vdW-DF2's lattice (a = 2.711, c = 4.276 Å), and is 6.4 Å thick, with its lowest 50% of atoms held. In rev-vdW-DF2's tests of this slab with Cl, CO and an adatom, a finer k-mesh than the energies' moved an energy of adsorption by up to 0.01 eV (0.5%), a wider cell (where the site was the same) by 0.01 eV (0.6%), and more held layers by 0.07 eV (3.3%), where the percentages are of those energies' mean size.", "method": "Plane-wave PAW DFT in our DFT code. rev-vdW-DF2 made the structures and vibrations, from starts that learned potentials proposed, and r²SCAN+rVV10, optB88-vdW and RPBE are single points on those structures. optB88-vdW is close kin to rev-vdW-DF2, so their agreement shows little. RPBE has no dispersion, so it binds large fragments too weakly, to the slab and to each other. A star marks what is adsorbed. Energies are electronic, with no zero-point energy unless they say so. PET-MAD ran with D3 dispersion. The slab is Ru64, with its lowest 32 atoms held, in a cell of 1.02 nm² by 22.5 Å, with a dipole correction. Its k-mesh is 2×2 shifted for structures and 3×3 shifted for energies, which are extrapolated from a Gaussian smearing of 0.2 eV. Each energy had a search for lower electronic states. rev-vdW-DF2's also tested for a magnet, and the other methods have spin only where it found one. In a bond or a structure the slab's atoms are marked (s) and the layer's (l), and z is from the slab's highest atom under the layer alone. Atoms count as bonded within 1.22 times the sum of their covalent radii plus 0.1 Å, and hollows of different stacking aren't told apart. Wavenumbers are with the slab held still, so by the reduced mass the stretch of a bond to one of its atoms is too low, by up to about half where that atom is much the lighter. The layer is held still too, so the stretch of a heavy atom's bond to one of its light atoms can be several times too low. The layer's copies are spectators, and whatever the equation names is added to them. Every structure has that same count, which stay whole on the slab but are arranged anew, and its energy is taken against the layer alone, as its own search arranged it, which needn't be the lowest way. What is added can squeeze the spectators into the rest of a small cell, which can cost more than on a wide face at this coverage. Only a metal atom that is added, bare or in a complex, may bond to spectators, and not if one of its ligands is their like. Any other bond to one counts as another species, and so as another step. Whether such a layer would form, or last at a process's temperature, isn't tested here.", "the_layer_alone_in_rev-vdW-DF2": {"copies_by_their_bonds": {"C to 3 Ru; N to 2 Ru": 2}}, "known_errors": ["Against 9 binding energies of H, O and small molecules on Ru, Rh and Ir, derived from measurements, the mean absolute error was 0.33 eV (29% of the mean size) in rev-vdW-DF2, 0.49 (43%) in r²SCAN+rVV10, 0.33 (29%) in optB88-vdW and 0.29 (25%) in RPBE. In rev-vdW-DF2, all of them were too strong. RPBE's error is mostly that of NH₃ and two alkanes, which it binds too weakly or not at all. In rev-vdW-DF2, 7 differences between them of over 0.2 eV (0.61 on average) were 25% off, and 100% had the right sign. So rev-vdW-DF2 missed our pass mark (0.2 eV and 25%, with differences under 50% off and 85% right in sign). Trends between faces are barely tested. No measured case had a halogen, a precursor or a large ligand, or was on Mo or a compound.", "That check is of clean faces. Among spectators only two values were checked, water's binding among O on Ru and CO's barrier to burning among O on Rh (with 0.44 of a layer, against the measured 0.5), and the mean absolute error was 0.18 eV (20% of the mean size) in rev-vdW-DF2, 0.33 (37%) in r²SCAN+rVV10, 0.18 (21%) in optB88-vdW and 0.27 (30%) in RPBE. These are too few for a pass.", "A lower arrangement may exist. A fragment that is no step's reactant has seldom had such a start.", "Of 161 random states and tops on covered faces, a search twice as long from another seed found one lower by over 0.1 eV for 29 (18%), by 1.12 eV at most, and only a higher one for 25. It found one for 1 of the 2 that had none.", "In 14 random cases with no spin in the narrower cells, VASP's r²SCAN+rVV10 gave the saddles' heights over their two ends within 0.008 eV of this program's on average (1.0% of their mean size), and 0.04 eV at worst."], "search": "The learned potential PET-MAD relaxed 56 starts, and then 32 changes to the lowest. Some were set aside, as it broke up (2 starts). Another learned potential relaxed the lowest again. DFT relaxed 5 of the proposed structures.", "reaction": "cyclo[C(CHCH2)CHCHCHCHCH](g) → cyclo[C(CHCH2)CHCHCHCHCH]*", "its_energy_eV": {"covered": {"rev-vdW-DF2": -3.95, "r²SCAN+rVV10": -4.5, "optB88-vdW": -3.61, "RPBE": -1.37, "range": "3.13 eV, 93% of their mean size (0.89 eV without RPBE)", "signs": "agree"}, "clean": {"rev-vdW-DF2": -3.76, "r²SCAN+rVV10": -4.32, "optB88-vdW": -3.39, "RPBE": -1.31}}, "rise_from_the_clean_face_eV": {"rev-vdW-DF2": -0.2, "r²SCAN+rVV10": -0.19, "optB88-vdW": -0.23, "RPBE": -0.06, "range": "0.17 eV, 100% of their mean size (0.04 eV without RPBE)", "signs": "agree"}, "in_rev-vdW-DF2": {"bonded": "C to 2 Ru; C to 1 Ru (×4)", "bonded_on_the_clean_face": "C to 3 Ru; C to 1 Ru (×5)", "bonds_to_the_slab_Å": {"C1–Ru(s)": [2.31, 2.43], "C4–Ru(s)": [2.14], "C7–Ru(s)": [2.17], "C11–Ru(s)": [2.18], "C15–Ru(s)": [2.15]}, "own_bonds_Å": {"C1–C4": 1.45, "C4–C6": 1.45, "C6–C7": 1.46, "C7–C9": 1.43, "C9–C11": 1.44, "C11–C13": 1.43, "C6–C15": 1.45, "C13–C15": 1.45}, "bader_charge_e": -0.47, "bader_charges_e": {"C1": -0.24, "C4": -0.1, "C6": -0.05, "C7": -0.11, "C9": -0.1, "C11": -0.1, "C13": -0.1, "C15": -0.11}, "work_function_eV": {"the_layer_alone": 5.67, "with_it": 4.5}, "wavenumbers_cm-1": "94 98 140 248 259 269 282 350 426 472 488 525 543 558 638 666 735 757 773 788 829 849 867 918 959 970 973 1016 1092 1101 1114 1164 1245 1318 1327 1338 1364 1391 1405 1432 2697 2917 2998 3000 3055 3057 3068 3071", "to_the_nearest_spectators_Å": ["H5–C(l) 2.57", "H14–N(l) 2.74"], "structure_Å": "C1 0.00 0.00 1.83; H2 -0.89 0.52 2.23; H3 0.91 0.62 2.04; C4 0.08 -1.42 2.14; H5 -0.78 -1.90 2.61; C6 1.32 -2.17 2.08; C7 1.25 -3.62 2.14; H8 0.33 -4.08 2.52; C9 2.46 -4.39 2.10; H10 2.39 -5.45 2.38; C11 3.75 -3.76 2.14; H12 4.61 -4.31 2.54; C13 3.81 -2.33 2.06; H14 4.75 -1.83 2.34; C15 2.62 -1.52 2.08; H16 2.71 -0.51 2.49; Ru(s) -0.13 -1.40 0.00; Ru(s) 1.20 0.96 -0.05; Ru(s) 1.20 -3.80 -0.03; Ru(s) 3.95 -3.79 -0.04; Ru(s) 2.60 -1.40 -0.07; C(l) -2.89 -2.72 1.41; N(l) 5.22 0.83 1.90"}, "run_times": ["a search for a fragment's layers with the learned potential PET-MAD (92 atoms): 2,597 s on 16 vCPUs (AMD EPYC).", "anneals by molecular dynamics, and relaxations with a learned potential, and not DFT (68 atoms): 94 s on one shared H100.", "relaxations with a learned potential, and not DFT, 2 runs (68 to 84 atoms): 1 to 2 s each on one shared H100.", "rev-vdW-DF2 relaxation of a slab in our DFT code, 9 runs (68 to 84 atoms): 43 to 320 s each on 16 vCPUs (AMD EPYC, Intel Xeon).", "rev-vdW-DF2 single point on a slab in our DFT code, with a search for lower electronic states, 4 runs (68 to 84 atoms): 35 to 469 s each on 16 vCPUs (AMD EPYC, Intel Xeon).", "a search for a fragment's poses with the learned potential PET-MAD (80 atoms): 510 s on 16 vCPUs (AMD EPYC).", "a search for a fragment's poses among spectators with the learned potential PET-MAD (84 atoms): 397 s on 16 vCPUs (Intel Xeon).", "r²SCAN+rVV10 single point on a slab in our DFT code, with a search for lower electronic states, 2 runs (68 to 84 atoms): 127 to 221 s each on 16 vCPUs (AMD EPYC).", "optB88-vdW single point on a slab in our DFT code, with a search for lower electronic states, 2 runs (68 to 84 atoms): 64 to 95 s each on 16 vCPUs (Intel Xeon).", "RPBE single point on a slab in our DFT code, with a search for lower electronic states, 2 runs (68 to 84 atoms): 33 to 175 s each on 16 vCPUs (AMD EPYC, Intel Xeon).", "rev-vdW-DF2 force constants of an adsorbate by finite differences in our DFT code, 3 runs (84 atoms): 397 to 606 s each on 16 vCPUs (AMD EPYC)."]}